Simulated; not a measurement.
{"formula": "SrCd2As2", "space_group": "P-3m1", "property": "band gap", "method": {"name": "HSE06, without phonons or spin–orbit coupling, but for the values that name the coupling", "program": "dft"}, "notes": ["In our tests on 16 gaps under 4 eV, HSE06 with the coupling was 0.2 eV narrower than measured on average, and it can be 1 eV narrower in an ionic crystal."], "structure": {"cell": {"a": 4.454, "c": 7.401}, "sites": [["Sr", "1a", 0, 0, 0], ["Cd", "2d", "1/3", "2/3", 0.3682], ["As", "2d", "1/3", "2/3", 0.7499]], "relaxed_in": "r²SCAN+rVV10", "starting_structure": "a calculated one from the Materials Project"}, "values": {"band_gap_eV": 0.93, "gap_type": "direct", "valence_top_at": "Γ", "conduction_bottom_at": "Γ", "least_direct_gap_eV": 0.93, "band_gap_with_spin_orbit_eV": 0.83}, "ground_state": {"method": "r²SCAN+rVV10", "program": "dft", "energy_above_hull_meV_per_atom": 0, "band_gap_eV": 0.69, "magnetic_order": "none"}, "notes_on_the_results": {"notes": ["The gap with spin–orbit coupling is HSE06's, less the 0.10 eV that the coupling takes from the gap in r²SCAN on this structure."], "on_the_method": {"known_error": "In our tests on 27 semiconductors to which it gave under 1 eV, HSE06 missed the measured gap by 0.2 eV on average."}}, "run_times": {"this_property": ["HSE06 single point (5 atoms, 144 k-points): 13 s on 16 vCPUs (Intel Xeon).", "r²SCAN single point, 2 runs (5 atoms): 4 s (75 k-points) and 8 s (375 k-points) on 4 vCPUs (AMD EPYC).", "r²SCAN single point with band energies, 2 runs (5 atoms, 240 k-points): 6 s (bands at 3 k-points) and 12 s (bands at 139 k-points) on 4 vCPUs (AMD EPYC).", "r²SCAN+SOC single point with band energies (5 atoms, 144 k-points, with a search for the band edges over many further k-points): 5 s on 16 vCPUs (AMD EPYC).", "Together these used 6.8 vCPU-minutes.", "Of these, the runs added for a study of the band edges with spin–orbit coupling (methods run: r²SCAN, r²SCAN+SOC) used 3.3 vCPU-minutes.", "A calculation may also rest on runs that weren't added for it."]}}